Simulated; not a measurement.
{"formula": "CaNi2Sb2", "space_group": "P4/nmm", "property": "band gap", "method": {"name": "HSE06, without phonons or spin–orbit coupling", "program": "dft", "known_error": "In our tests HSE06 closed several narrow gaps, of up to 0.3 eV, and an optical one of 0.75 eV. A zero can also be false where the real crystal has a lower symmetry."}, "structure": {"origin_choice": 2, "cell": {"a": 4.408, "c": 10.141}, "sites": [["Ca", "2c", 0.25, 0.25, 0.238], ["Ni", "2a", 0.75, 0.25, 0], ["Ni", "2c", 0.25, 0.25, 0.6263], ["Sb", "2b", 0.75, 0.25, 0.5], ["Sb", "2c", 0.25, 0.25, 0.8728]], "relaxed_in": "r²SCAN", "starting_structure": "a calculated one, made by putting other elements into a structure from the Materials Project or the Crystallography Open Database and relaxing it with the learned potential PET-OMat"}, "values": {"band_gap_eV": 0.0, "band_gap_with_spin_orbit_eV": null}, "ground_state": {"method": "r²SCAN", "program": "dft", "energy_above_hull_meV_per_atom": 13, "band_gap_eV": 0.0, "band_gap_with_spin_orbit_eV": 0.0, "magnetic_order": "none"}, "notes_on_the_results": {"notes": ["HSE06 with spin–orbit coupling wasn't run, since so plain a metal would have no gap with it either."]}, "run_times": {"this_property": ["HSE06 single point with band energies (10 atoms, 72 k-points, bands at 4 k-points): 27 s on 16 vCPUs (AMD EPYC)."]}}